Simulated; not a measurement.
{"material": "amorphous SiO₂/largely crystalline HfO₂ with an oxide layer of 50% Ge and 50% Mo", "family": "dipole layers between amorphous silica and largely crystalline hafnia", "design": {"dopant": "Mo", "codopant": "Ge", "share": 50}, "added_cations_1e14_per_cm2": {"Ge": 3.63, "Mo": 3.63}, "method": "Learned potentials made this structure. NEP89 quenched the two films, and PET-MAD relaxed them, and then, with every mass set to 25 u, melted the middle of the stack at 5000 K, held it at 3200 K for 4.5 ps, cooled it to 1400 K in 9 ps and then to 100 K, and relaxed it. r²SCAN at 500 eV (PAW, Γ point, dipole correction) then relaxed it for up to 12 steps, towards 0.12 eV/Å. Atoms tagged 0 stayed where the potentials put them, and those tagged 2 moved as one body. The undoped stacks' and crystalline oxides' values were calculated beforehand in the DFT code, with the same PAW files. A threshold shift is the vacuum step of a blank, which is the same stack with a layer of HfO₂, less this stack's.", "check_against_measurements": "This method missed its check: for six elements, differences between mean shifts were 0.32 V off, where 0.25 was allowed and predicting no change gives 0.44. That supports a large change's direction, and not its size. The other quantities are unchecked. No measured shift was compared for Ge. No measured shift was compared for Mo.", "limits": "There is no silicon channel, gate metal or fixed charge, and the layer was put at the interface by hand. The potentials have no explicit long-range electrostatics. PET-MAD's energies favour large dipoles more than r²SCAN's do, so it probably exaggerates differences between layers. The slab's free faces can set its gap. The melt's height is fixed by an assumed volume for each oxide, which the added thickness mostly repeats.", "note": "This is one small glass. Its step scatters from glass to glass by 0.6 to 1.2 V, depending on the layer, so only the mean of many is a prediction. A state's shares are as the DFT code divides it among the atoms, and another division would give other shares.", "zero_of_the_shifts": "The blank only adds HfO₂ to HfO₂, which should shift nothing, yet its vacuum step lies 0.26 ± 0.05 V from that of the stack with no layer, for an unknown cause. So the zero of these shifts is unsure by about that much, and those from the blank were mostly more negative than the measured ones.", "threshold_shift_of_all_cells_V": {"mean": -0.362, "standard_error": 0.067, "cells": 127, "mean_from_the_stack_with_no_layer": -0.097}, "r2SCAN": {"vacuum_step_hafnia_less_silica_eV": -3.107, "slab_gap_eV": 0.778, "highest_filled_state_shares": {"Si": 0.04, "O": 0.96, "Hf": 0.0, "Mo": 0.0, "Ge": 0.0}, "lowest_empty_state_shares": {"Si": 0.0, "O": 0.4, "Hf": 0.03, "Mo": 0.57, "Ge": 0.0}, "threshold_shift_V": 2.486, "largest_force_left_eV_per_angstrom": 0.116, "dopants": {"Ge": {"effective_coordination_number": 4.46, "oxygen_bond_angstrom": 1.801, "share_of_its_oxygens_on_Si": 0.39, "share_of_its_oxygens_on_Hf": 0.56}, "Mo": {"effective_coordination_number": 4.2, "oxygen_bond_angstrom": 1.827, "share_of_its_oxygens_on_Si": 0.17, "share_of_its_oxygens_on_Hf": 0.61}}, "Si_O_Si_bridges": 42, "oxygens_on_one_Si": 12, "O_O_bonds": 0}, "structure_from_the_learned_potentials": {"cell_angstrom": [10.5, 10.5, 30.0], "elements": "Si O O Si Si O O O O Si O O O Si O Si O Si O O O O Si O Si Si Si Si O O Si O O O Si Si Si Si O O O O Si O O O Si O O O O O O O O Si O O O O O O O O O Si O Si O Si O Si O O O Hf O O Hf O Hf Hf Hf O O Hf Hf O Hf O O O Hf O Hf O O O O O Hf Hf O O Hf O Hf O O O O O O Hf Hf O O Hf O O O O O Hf O Hf O O O Hf O Hf O O O Hf Hf O O Hf O O O O Mo Mo O O O O O O O O O O Ge O O O O O Mo O Mo Ge O O Ge O Ge O", "tags": "0111101011101010110111000111001100110100100001010011111111011110001000012122112121212112222112111121222122111121111221221211222222122112121121211111111111111111111111111111", "positions_angstrom": [[6.169, 8.598, 8.457], [0.671, 10.47, 11.653], [9.663, 3.117, 9.8], [9.747, 10.07, 10.997], [9.637, 1.836, 13.88], [3.147, 6.063, 6.698], [4.977, 8.022, 12.374], [7.966, 6.501, 5.955], [5.341, 8.081, 9.77], [8.111, 9.807, 13.741], [2.564, 1.041, 17.92], [3.481, 0.656, 8.118], [1.032, 9.084, 13.791], [1.668, 5.991, 7.388], [6.528, 9.471, 13.855], [1.436, 3.488, 6.089], [8.75, 8.736, 14.821], [1.423, 0.072, 13.101], [7.749, 8.847, 8.649], [3.722, 2.413, 15.832], [5.096, 1.243, 10.124], [2.995, 7.329, 10.999], [9.06, 3.06, 6.435], [9.16, 4.525, 7.079], [2.323, 1.757, 8.306], [3.275, 3.494, 10.552], [9.464, 6.292, 11.555], [1.935, 6.279, 10.429], [2.502, 4.258, 5.076], [5.231, 5.897, 5.298], [8.809, 7.855, 9.373], [9.451, 2.28, 12.347], [0.892, 1.212, 8.827], [1.892, 6.64, 8.868], [5.465, 8.238, 13.862], [8.867, 3.283, 11.217], [6.396, 6.218, 6.442], [4.254, 8.338, 10.962], [6.425, 4.864, 7.379], [9.197, 1.808, 7.468], [9.485, 6.067, 15.107], [5.918, 7.503, 7.298], [6.14, 3.351, 6.802], [2.119, 2.193, 6.753], [5.834, 2.175, 7.872], [3.011, 3.046, 9.02], [3.899, 4.96, 5.726], [8.683, 9.745, 12.212], [10.445, 3.09, 5.494], [4.702, 3.563, 6.053], [3.695, 9.827, 10.913], [4.799, 3.929, 10.94], [2.356, 4.782, 10.812], [9.105, 4.759, 11.841], [6.416, 4.285, 13.031], [5.919, 3.191, 11.865], [8.3, 6.959, 10.642], [9.139, 0.666, 9.964], [7.493, 2.953, 5.92], [7.293, 3.002, 11.021], [0.414, 6.403, 10.903], [9.966, 8.788, 10.019], [7.259, 4.975, 15.543], [9.209, 6.753, 8.286], [0.376, 6.528, 6.468], [5.028, 0.92, 8.536], [9.592, 7.18, 12.906], [9.854, 1.72, 8.951], [5.696, 10.062, 8.036], [9.309, 6.097, 6.838], [1.32, 4.409, 7.449], [6.155, 5.183, 14.324], [7.395, 10.099, 23.106], [2.471, 3.943, 17.611], [2.141, 2.364, 24.872], [5.645, 3.735, 23.397], [5.684, 3.372, 21.233], [4.521, 8.14, 19.001], [3.897, 6.319, 24.499], [7.459, 3.077, 19.238], [2.145, 3.734, 23.399], [5.763, 9.778, 19.574], [9.144, 8.985, 23.399], [2.171, 3.415, 21.246], [5.647, 5.173, 24.923], [7.467, 1.912, 20.872], [2.153, 4.615, 19.561], [7.393, 7.573, 22.915], [0.397, 6.32, 24.499], [0.392, 7.572, 22.915], [9.144, 7.615, 24.872], [5.772, 0.825, 20.972], [7.958, 7.344, 16.001], [5.646, 10.424, 24.922], [1.916, 10.081, 19.329], [1.018, 7.354, 15.967], [7.182, 5.612, 19.368], [9.071, 3.44, 21.247], [2.142, 7.614, 24.874], [5.265, 0.621, 17.718], [2.144, 8.984, 23.401], [7.396, 6.32, 24.498], [3.889, 7.572, 22.916], [6.214, 7.766, 16.851], [0.395, 1.071, 24.497], [0.395, 10.098, 23.109], [0.369, 2.158, 20.837], [9.105, 6.198, 20.754], [2.152, 8.629, 21.015], [2.09, 6.122, 21.025], [0.391, 2.322, 22.913], [0.786, 6.289, 18.878], [1.954, 0.884, 21.025], [8.951, 4.479, 19.352], [0.459, 7.322, 20.791], [9.145, 10.423, 24.923], [3.888, 2.322, 22.913], [5.618, 4.249, 19.398], [0.396, 4.849, 23.11], [2.145, 10.422, 24.923], [3.856, 10.427, 19.844], [5.642, 2.365, 24.868], [9.285, 7.641, 17.408], [3.918, 7.231, 20.755], [2.148, 5.172, 24.924], [3.895, 1.071, 24.497], [9.142, 2.365, 24.868], [3.895, 4.848, 23.109], [5.642, 7.614, 24.871], [9.145, 3.736, 23.397], [5.194, 3.546, 17.544], [7.396, 1.071, 24.496], [3.894, 10.098, 23.109], [9.222, 0.894, 21.319], [7.261, 8.134, 19.486], [5.644, 8.986, 23.398], [3.852, 1.642, 20.994], [7.39, 2.324, 22.912], [3.892, 2.777, 19.377], [4.206, 7.885, 16.924], [9.146, 5.174, 24.923], [0.346, 3.618, 19.428], [7.396, 4.851, 23.107], [7.724, 0.127, 19.448], [7.334, 7.038, 20.808], [4.088, 1.939, 17.526], [3.516, 6.114, 16.732], [9.146, 8.722, 21.264], [0.591, 1.144, 14.02], [1.598, 6.442, 13.507], [1.91, 4.421, 15.013], [9.524, 3.1, 14.88], [2.801, 2.213, 11.408], [2.143, 8.61, 17.828], [0.105, 8.76, 19.303], [4.338, 8.425, 15.0], [4.025, 0.927, 11.656], [0.099, 0.676, 19.301], [4.678, 4.819, 14.832], [9.184, 4.468, 17.399], [4.028, 5.522, 19.543], [5.306, 1.856, 12.579], [0.438, 7.404, 14.203], [2.992, 0.322, 13.117], [3.25, 4.391, 16.003], [0.552, 7.638, 17.679], [5.789, 6.222, 21.258], [6.366, 6.838, 14.199], [8.997, 4.493, 15.698], [8.453, 0.796, 14.287], [9.315, 10.08, 20.034], [5.612, 8.668, 21.297]]}, "structure_after_r2SCAN": {"cell_angstrom": [10.5, 10.5, 30.0], "elements": "Si O O Si Si O O O O Si O O O Si O Si O Si O O O O Si O Si Si Si Si O O Si O O O Si Si Si Si O O O O Si O O O Si O O O O O O O O Si O O O O O O O O O Si O Si O Si O Si O O O Hf O O Hf O Hf Hf Hf O O Hf Hf O Hf O O O Hf O Hf O O O O O Hf Hf O O Hf O Hf O O O O O O Hf Hf O O Hf O O O O O Hf O Hf O O O Hf O Hf O O O Hf Hf O O Hf O O O O Mo Mo O O O O O O O O O O Ge O O O O O Mo O Mo Ge O O Ge O Ge O", "tags": "0111101011101010110111000111001100110100100001010011111111011110001000012122112121212112222112111121222122111121111221221211222222122112121121211111111111111111111111111111", "positions_angstrom": [[6.169, 8.598, 8.457], [0.802, 10.391, 11.615], [9.71, 3.129, 9.769], [9.864, 10.048, 10.947], [9.678, 1.815, 13.842], [3.147, 6.063, 6.698], [5.202, 7.525, 12.39], [7.966, 6.501, 5.955], [5.424, 8.029, 9.791], [8.203, 9.825, 13.672], [2.973, 0.922, 17.997], [3.481, 0.656, 8.118], [1.203, 8.948, 13.754], [1.668, 5.991, 7.388], [6.671, 9.293, 13.719], [1.436, 3.488, 6.089], [8.924, 8.875, 14.823], [1.478, 0.0, 13.098], [7.749, 8.847, 8.649], [4.111, 2.342, 15.848], [5.054, 1.213, 10.129], [3.055, 7.38, 10.99], [9.06, 3.06, 6.435], [9.16, 4.525, 7.079], [2.323, 1.757, 8.306], [3.336, 3.482, 10.558], [9.538, 6.294, 11.547], [2.015, 6.297, 10.425], [2.502, 4.258, 5.076], [5.231, 5.897, 5.298], [8.841, 7.88, 9.348], [9.593, 2.312, 12.32], [0.892, 1.212, 8.827], [1.892, 6.64, 8.868], [5.704, 7.991, 13.827], [8.94, 3.279, 11.192], [6.396, 6.218, 6.442], [4.454, 8.186, 11.082], [6.425, 4.864, 7.379], [9.197, 1.808, 7.468], [9.493, 6.06, 15.268], [5.918, 7.503, 7.298], [6.14, 3.351, 6.802], [2.119, 2.193, 6.753], [5.834, 2.175, 7.872], [3.008, 3.033, 9.042], [3.899, 4.96, 5.726], [8.846, 9.699, 12.192], [10.445, 3.09, 5.494], [4.702, 3.563, 6.053], [4.136, 9.708, 11.364], [4.879, 3.894, 10.91], [2.465, 4.811, 10.819], [9.146, 4.766, 11.792], [6.553, 4.279, 12.939], [6.011, 3.168, 11.821], [8.39, 7.031, 10.679], [9.184, 0.674, 10.0], [7.493, 2.953, 5.92], [7.382, 2.928, 10.992], [0.505, 6.439, 10.954], [10.044, 8.802, 9.925], [7.355, 4.495, 15.512], [9.209, 6.753, 8.286], [0.376, 6.528, 6.468], [5.028, 0.92, 8.536], [9.669, 7.075, 12.992], [9.854, 1.72, 8.951], [5.696, 10.062, 8.036], [9.309, 6.097, 6.838], [1.32, 4.409, 7.449], [6.387, 5.033, 14.322], [7.817, 9.791, 23.134], [2.912, 3.729, 17.622], [2.563, 2.055, 24.899], [6.067, 3.426, 23.424], [6.113, 3.114, 21.281], [4.839, 7.941, 19.015], [4.319, 6.01, 24.527], [7.904, 2.865, 19.302], [2.567, 3.425, 23.426], [6.142, 9.56, 19.518], [9.566, 8.677, 23.426], [2.594, 3.133, 21.304], [6.07, 4.865, 24.95], [7.889, 1.641, 20.888], [2.66, 4.302, 19.596], [7.816, 7.265, 22.942], [0.819, 6.012, 24.527], [0.814, 7.264, 22.942], [9.567, 7.306, 24.9], [6.171, 0.592, 20.935], [8.278, 7.55, 16.084], [6.069, 10.115, 24.949], [2.302, 9.936, 19.318], [1.297, 7.098, 15.893], [7.654, 5.425, 19.357], [9.505, 3.164, 21.282], [2.564, 7.305, 24.902], [5.619, 0.494, 17.765], [2.566, 8.676, 23.428], [7.819, 6.011, 24.526], [4.312, 7.264, 22.943], [6.506, 7.905, 16.922], [0.817, 0.762, 24.524], [0.817, 9.789, 23.136], [0.77, 1.931, 20.852], [9.53, 5.967, 20.775], [2.601, 8.351, 21.064], [2.482, 5.845, 20.983], [0.813, 2.013, 22.94], [1.126, 6.186, 18.821], [2.346, 0.634, 21.048], [9.387, 4.264, 19.357], [0.894, 7.076, 20.785], [9.567, 10.115, 24.95], [4.31, 2.013, 22.94], [6.097, 4.093, 19.512], [0.819, 4.541, 23.137], [2.568, 10.114, 24.95], [4.242, 10.194, 19.871], [6.064, 2.056, 24.895], [9.708, 7.865, 17.41], [4.337, 7.011, 20.76], [2.57, 4.863, 24.951], [4.317, 0.762, 24.525], [9.564, 2.056, 24.896], [4.317, 4.54, 23.136], [6.065, 7.306, 24.898], [9.567, 3.427, 23.424], [5.675, 3.323, 17.693], [7.818, 0.763, 24.523], [4.316, 9.789, 23.136], [9.649, 0.606, 21.38], [7.627, 7.897, 19.43], [6.066, 8.677, 23.425], [4.251, 1.408, 20.999], [7.812, 2.016, 22.939], [4.232, 2.64, 19.448], [4.472, 7.782, 16.909], [9.568, 4.865, 24.95], [0.792, 3.458, 19.477], [7.818, 4.542, 23.134], [8.137, -0.109, 19.477], [7.788, 6.873, 20.804], [4.484, 1.853, 17.537], [3.869, 5.97, 16.782], [9.394, 8.428, 21.283], [0.518, 0.937, 14.029], [1.709, 6.294, 13.389], [2.096, 4.385, 15.104], [9.753, 3.07, 14.866], [2.89, 2.22, 11.46], [2.456, 8.482, 17.759], [0.538, 8.65, 19.491], [4.584, 8.208, 14.975], [4.12, 0.936, 11.744], [0.472, 0.544, 19.304], [4.846, 4.741, 14.751], [9.475, 4.334, 17.404], [4.472, 5.317, 19.573], [5.414, 1.864, 12.598], [0.617, 7.277, 14.15], [3.002, 0.404, 13.196], [3.513, 4.295, 15.968], [0.927, 7.471, 17.585], [6.254, 5.975, 21.224], [6.669, 6.685, 14.357], [9.098, 4.394, 15.727], [8.384, 0.865, 14.167], [9.729, 9.844, 20.061], [6.068, 8.414, 21.289]]}, "run_times": ["melt and quench of 2 cells with the learned potential PET-MAD, 64 runs (172 atoms): 2,213 to 8,244 s each on 4 vCPUs (AMD EPYC, Intel Xeon).", "r²SCAN relaxation, 128 runs (172 atoms): 115 to 1,035 s each on 16 vCPUs (AMD EPYC, Intel Xeon).", "HSE06 single point, 4 runs (172 atoms): 483 to 725 s each on 16 vCPUs (AMD EPYC, Intel Xeon)."]}